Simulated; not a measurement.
{"series": "Core levels of the products of the adsorption of C2H4 on the Cl-ended (100) faces of Si and Ge", "what_changes": "the share of Ge", "about": "These values are gathered from the members' own records, and the series may have further members that aren't given here. A pair of members is compared in the methods that have both. The methods disagree on it if two put it in opposite orders, each by more than any stated margin, and it's otherwise too close to tell if one is within that margin. Signs are counted likewise. A percentage is null where the mean size is within the margin. Agreement between methods doesn't show that they're right.", "quantities": [{"quantity": "C 1s binding energy from the clean face's vacuum level, in eV", "methods_and_checks": ["Plane-wave PAW DFT in VASP 6.6.1, as the difference of total energies with and without a core hole, corrected on a surface for the hole's periodic images. Each functional takes the same structure, which r²SCAN+rVV10 in our DFT code relaxed, mostly from a learned potential's proposal. Each element's binding energies are tied to one measured line, so the functionals' agreement on their size shows little, and it's their changes between members that test them. The runs have a frozen core, and on our test molecules r²SCAN's 2p shifts of Al, Si, P and S were on average 6 to 7% larger than all-electron PySCF's, by up to 0.6 eV, and some metals' were off by as large a share or more. A small shift whose initial- and final-state parts nearly cancel can be off by a larger one. A member with unlike atoms of an element gives the sort that its note names. Unless the quantity names an element, that atom can be of another element from one member to the next, as the one that binds comes first. Outside metals each face has its own zero, its vacuum level, so a change of binding energy between faces includes that of their potentials, and spectra wouldn't show it as it stands. Members can differ in their site and coverage, and their own records have the known errors."], "members": [{"member": "Si(100)-(2×1), with one Cl on each dimer atom", "note": "1s of C in C2H4, bonded to 2 H and C, and to Si of the surface", "r²SCAN": 289.5, "HSE06": 289.57, "PBEsol": 289.52}, {"member": "Si₀.₅Ge₀.₅(100)-(2×1), with one Cl on each dimer atom", "note": "1s of C in C2H4, bonded to 2 H and C, and to Si of the surface", "r²SCAN": 289.66, "HSE06": 289.72, "PBEsol": 289.66}], "agreement": {"margin": 0.1, "all methods": {"on_each_member's_sign": {"agree": 2, "disagree": 0}, "on_each_pair's_order": {"agree": 1, "disagree": 0}}, "HSE06 against r²SCAN": {"on_each_member's_sign": {"agree": 2, "disagree": 0}, "on_each_pair's_order": {"agree": 1, "disagree": 0}, "mean_difference": 0.065, "mean_absolute_difference_as_percent_of_the_mean_size": 0.0, "mean_absolute_difference_in_changes_between_members_as_percent_of_their_mean_size": 6.2}, "PBEsol against r²SCAN": {"on_each_member's_sign": {"agree": 2, "disagree": 0}, "on_each_pair's_order": {"agree": 1, "disagree": 0}, "mean_difference": 0.01, "mean_absolute_difference_as_percent_of_the_mean_size": 0.0, "mean_absolute_difference_in_changes_between_members_as_percent_of_their_mean_size": 12.5}}}, {"quantity": "shift from free C2H4's C bonded to 2 H and C, in eV", "methods_and_checks": ["Plane-wave PAW DFT in VASP 6.6.1, as the difference of total energies with and without a core hole, corrected on a surface for the hole's periodic images. Each functional takes the same structure, which r²SCAN+rVV10 in our DFT code relaxed, mostly from a learned potential's proposal. Each element's binding energies are tied to one measured line, so the functionals' agreement on their size shows little, and it's their changes between members that test them. The runs have a frozen core, and on our test molecules r²SCAN's 2p shifts of Al, Si, P and S were on average 6 to 7% larger than all-electron PySCF's, by up to 0.6 eV, and some metals' were off by as large a share or more. A small shift whose initial- and final-state parts nearly cancel can be off by a larger one. A member with unlike atoms of an element gives the sort that its note names. Unless the quantity names an element, that atom can be of another element from one member to the next, as the one that binds comes first. Outside metals each face has its own zero, its vacuum level, so a change of binding energy between faces includes that of their potentials, and spectra wouldn't show it as it stands. Members can differ in their site and coverage, and their own records have the known errors."], "members": [{"member": "Si(100)-(2×1), with one Cl on each dimer atom", "note": "1s of C in C2H4, bonded to 2 H and C, and to Si of the surface; counted from free C2H4's C bonded to 2 H and C", "r²SCAN": -1.33, "HSE06": -1.28, "PBEsol": -1.41}, {"member": "Si₀.₅Ge₀.₅(100)-(2×1), with one Cl on each dimer atom", "note": "1s of C in C2H4, bonded to 2 H and C, and to Si of the surface; counted from free C2H4's C bonded to 2 H and C", "r²SCAN": -1.18, "HSE06": -1.13, "PBEsol": -1.27}], "agreement": {"margin": 0.1, "all methods": {"on_each_member's_sign": {"agree": 2, "disagree": 0}, "on_each_pair's_order": {"agree": 1, "disagree": 0}}, "HSE06 against r²SCAN": {"on_each_member's_sign": {"agree": 2, "disagree": 0}, "on_each_pair's_order": {"agree": 1, "disagree": 0}, "mean_difference": 0.05, "mean_absolute_difference_as_percent_of_the_mean_size": 4.0, "mean_absolute_difference_in_changes_between_members_as_percent_of_their_mean_size": 0.0}, "PBEsol against r²SCAN": {"on_each_member's_sign": {"agree": 2, "disagree": 0}, "on_each_pair's_order": {"agree": 1, "disagree": 0}, "mean_difference": -0.085, "mean_absolute_difference_as_percent_of_the_mean_size": 6.8, "mean_absolute_difference_in_changes_between_members_as_percent_of_their_mean_size": 6.7}}}, {"quantity": "shift from the substrate's own line, of a surface atom that the species has changed, in eV", "methods_and_checks": ["Plane-wave PAW DFT in VASP 6.6.1, as the difference of total energies with and without a core hole, corrected on a surface for the hole's periodic images. Each functional takes the same structure, which r²SCAN+rVV10 in our DFT code relaxed, mostly from a learned potential's proposal. Each element's binding energies are tied to one measured line, so the functionals' agreement on their size shows little, and it's their changes between members that test them. The runs have a frozen core, and on our test molecules r²SCAN's 2p shifts of Al, Si, P and S were on average 6 to 7% larger than all-electron PySCF's, by up to 0.6 eV, and some metals' were off by as large a share or more. A small shift whose initial- and final-state parts nearly cancel can be off by a larger one. A member with unlike atoms of an element gives the sort that its note names. Unless the quantity names an element, that atom can be of another element from one member to the next, as the one that binds comes first. Outside metals each face has its own zero, its vacuum level, so a change of binding energy between faces includes that of their potentials, and spectra wouldn't show it as it stands. Members can differ in their site and coverage, and their own records have the known errors."], "members": [{"member": "Si(100)-(2×1), with one Cl on each dimer atom", "note": "2p3/2 of surface Si bonded to Cl and 2 Si, and to C of the species", "r²SCAN": 0.92, "HSE06": 0.9, "PBEsol": 0.81}, {"member": "Si₀.₅Ge₀.₅(100)-(2×1), with one Cl on each dimer atom", "note": "3d5/2 of surface Ge bonded to Cl, Si and Ge, and to C of the species", "r²SCAN": 0.63, "HSE06": 0.62, "PBEsol": 0.57}], "agreement": {"margin": 0.1, "all methods": {"on_each_member's_sign": {"agree": 2, "disagree": 0}, "on_each_pair's_order": {"agree": 1, "disagree": 0}}, "HSE06 against r²SCAN": {"on_each_member's_sign": {"agree": 2, "disagree": 0}, "on_each_pair's_order": {"agree": 1, "disagree": 0}, "mean_difference": -0.015, "mean_absolute_difference_as_percent_of_the_mean_size": 1.9, "mean_absolute_difference_in_changes_between_members_as_percent_of_their_mean_size": 3.4}, "PBEsol against r²SCAN": {"on_each_member's_sign": {"agree": 2, "disagree": 0}, "on_each_pair's_order": {"agree": 1, "disagree": 0}, "mean_difference": -0.085, "mean_absolute_difference_as_percent_of_the_mean_size": 11.0, "mean_absolute_difference_in_changes_between_members_as_percent_of_their_mean_size": 17.2}}}]}